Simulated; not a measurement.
{"formula": "Sc2Pt2Ag", "space_group": "P4/mbm", "property": "orbital make-up of the electronic states", "method": {"name": "r²SCAN, with Löwdin's projections of the states", "program": "our DFT code", "known_error": "In our tests on 61 crystals, our DFT code and VASP agreed within 0.05 eV on a centre and 1 point on a share nine times in ten, but another choice of orbitals often changes a share by 10 to 60% of itself, and typically moves a centre by 0.1 eV, or by 0.3 for an early metal's d and 0.7 for a metal's p."}, "notes": ["Our DFT code projects the states on free atoms' orbitals, made orthogonal by Löwdin's method, and our own script averages over energy, so counts and shares are approximate.", "A shell's centre is the mean energy of the middle 80% of its filled states, over all its element's atoms, and its marks are the means around their 10% and 90% points. Its count includes its share of the bonds, so a formally empty shell has one too.", "Energies are from the Fermi level, and states are counted down to −12 eV, or −17 for Sc 3d. A shell may have gaps between its marks, so its centre is a mean and needn't be a level. Weight in a distant band can pull a mark far out, and the centre too.", "Densities of states are of both spins, and are converged to about 5%, except beside narrow peaks and in dips. Those at the Fermi level are averaged over about 0.1 eV, so beside a steep edge they take in its tail.", "The rest of the states lies in shells that aren't named, such as most elements' outer s, or in no orbital, as between the atoms. Most metals' empty p shells aren't projected on, so their neighbours' counts and shares take in part of that weight.", "The d shell of Sc is wide enough to take in part of the neighbours' states, so its weight in the filled states and at the Fermi level can be too high.", "These states are calculated without spin–orbit coupling, which would split Pt 5d."], "values": {"filled_shells": {"Sc 3d": {"electrons_per_atom": 1.8, "centre_eV": -2.86, "lower_mark_eV": -5.3, "upper_mark_eV": -0.3}, "Pt 5d": {"electrons_per_atom": 9.1, "centre_eV": -3.66, "lower_mark_eV": -5.2, "upper_mark_eV": -2.3}, "Ag 4d": {"electrons_per_atom": 9.8, "centre_eV": -4.82, "lower_mark_eV": -5.5, "upper_mark_eV": -3.2}}, "states_at_the_fermi_level_per_eV_per_atom": 0.64, "mean_states_per_eV_per_atom_in_ranges_from_the_fermi_level": {"−1.5 to 0 eV": 0.38, "−0.3 to 0 eV": 0.45, "0 to 0.3 eV": 0.76, "0 to 1.5 eV": 0.61}, "shares_at_the_fermi_level_percent": {"Sc 3d": 55, "Pt 5d": 10, "Ag 4d": 1, "the rest": 34}, "states_at_the_fermi_level_per_eV_per_atom_of_its_element": {"Sc 3d": 0.89, "Pt 5d": 0.16, "Ag 4d": 0.038}}, "structure": {"cell": {"a": 7.468, "c": 3.32}, "sites": [["Sc", "4g", 0.1627, 0.6627, 0], ["Pt", "4h", 0.3647, 0.8647, 0.5], ["Ag", "2b", 0, 0, 0.5]], "relaxed_in": "r²SCAN", "starting_structure": "a calculated one from the Alexandria database"}, "ground_state": {"method": "r²SCAN", "program": "our DFT code", "energy_above_hull_meV_per_atom": 54, "magnetic_order": "none"}, "notes_on_the_results": {"notes": ["Within 1.5 eV of the Fermi level the density of states, per eV and atom and averaged over about 0.1 eV, is highest (0.83) at +0.80 eV. It stays above half of that from −0.18 to +1.23 eV. Within 1.5 eV of the Fermi level it is lowest (0.31) at −0.40 eV."]}, "run_times": {"this_property": ["Our DFT code, r²SCAN single point with density of states (10 atoms, 275 k-points, 1,620-point k-mesh for the density of states): 15 s on 16 vCPUs (AMD EPYC)."]}}